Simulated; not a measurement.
{"formula": "Na3TbBi2Se6", "space_group": "C2/m", "property": "band gap", "method": {"name": "HSE06, without phonons or spin–orbit coupling, but for the values that name the coupling", "program": "Our DFT code (and our DFT code for the ground state's spin–orbit coupling)", "known_error": "In our tests on 56 compounds of Tl, Pb or Bi, HSE06 without spin–orbit coupling missed the measured gap by 0.5 eV on average, and was usually too wide."}, "notes": ["HSE06's band edges were sought on its k-mesh, at points where the ground state's bands lie at or near their edges, and where its own levels pointed to a narrower gap. So a place that symmetry doesn't fix is usually taken from those bands, and is only rough.", "Real 4f levels can lie within the gap, and absorb light below it.", "In our tests on 16 gaps under 4 eV, HSE06 with the coupling was 0.2 eV narrower than measured on average, and it can be 1 eV narrower in an ionic crystal.", "Coordinates of k are in the reciprocal axes of the conventional cell.", "The remaining notes are on the crystal's structure and ground state.", "Tb is calculated as trivalent, with its 4f electrons held in the core, so their moment and levels are left out. Its PAW file is pslibrary's, regenerated with an added f projector that was set by agreement with VASP."], "structure": {"cell": {"a": 7.222, "b": 12.508, "c": 7.324, "beta": 109.2}, "sites": [["Na", "2a", 0, 0, 0], ["Na", "4g", 0, 0.3282, 0], ["Tb", "2d", 0, 0.5, 0.5], ["Bi", "4h", 0, 0.1661, 0.5], ["Se", "4i", 0.2523, 0, 0.7398], ["Se", "8j", 0.2432, 0.3362, 0.7385]], "relaxed_in": "r²SCAN+rVV10", "starting_structure": "a calculated one from the Alexandria database"}, "values": {"band_gap_eV": 2.41, "gap_type": "indirect", "valence_top_at": "zone-boundary point k = (0, 1, 0)", "conduction_bottom_at": "near k = (0, 0, 0.33)", "least_direct_gap_eV": 2.67, "least_direct_gap_at": "zone-boundary point k = (0, 0, 0.5)", "band_gap_with_spin_orbit_eV": 1.78, "least_direct_gap_with_spin_orbit_eV": 2.05}, "ground_state": {"method": "r²SCAN+rVV10", "program": "Our DFT code, and our DFT code for spin–orbit coupling", "energy_above_hull_meV_per_atom": 2, "band_gap_eV": 2.15, "band_gap_with_spin_orbit_eV": 1.52, "magnetic_order_without_4f_moments": "none"}, "notes_on_the_results": {"notes": ["The gap with spin–orbit coupling is HSE06's, less the 0.63 eV that the coupling takes from the gap in r²SCAN+rVV10 on this structure. That is only an estimate. The least direct gap with it is estimated in the same way. HSE06 itself wasn't run with the coupling, which the build that ran it can't add with 4f electrons in the core.", "The remaining notes are on the crystal's structure and ground state.", "The earlier builds can't add it with PAW files that hold 4f electrons in the core. The two runs' gaps are 1.52 eV with the coupling and 2.14 eV without it, and the gap that is given adds that change to the ground state's own."]}, "run_times": {"this_property": ["Our DFT code, HSE06 single point with band energies (12 atoms, 36 k-points, bands at 8 k-points): 3.9 min on 16 vCPUs (Intel Xeon)."]}}